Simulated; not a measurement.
{"formula": "NaV2O5", "space_group": "Pmmn", "property": "relaxed structure and ground state", "method": {"name": "BLYP", "program": "dft", "in_general": "The crystal is relaxed with density functional theory in a plane-wave PAW code, using BLYP, a GGA functional, with spin. DFT starts from a learned potential's guess (PET-MAD or PET-OMat) where that lies near the starting structure, and from the starting structure too where the guess goes far. A few collinear magnetic orders are tried wherever a moment survives, and the relaxation keeps the starting symmetry unless such an order lowers it. All this is at 0 K, for perfectly ordered crystals, without zero-point energy, spin–orbit coupling, a Hubbard U or long-range dispersion forces."}, "values": {"volume_Å3_per_atom": 13.52, "density_g_per_cm3": 3.15, "formation_energy_eV_per_atom": -2.511, "band_gap_eV": 0.69, "least_direct_gap_eV": 0.74, "magnetic_order": "antiferromagnetic", "net_spin_moment_μB_per_formula_unit": 0.0, "largest_atomic_spin_moment_μB": 0.32}, "structure": {"origin_choice": 2, "cell": {"a": 3.617, "b": 11.495, "c": 5.202}, "sites": [["Na", "2a", 0.25, 0.25, 0.1241], ["V", "4e", 0.25, 0.6013, 0.407], ["O", "2b", 0.25, 0.75, 0.5382], ["O", "4e", 0.25, 0.0719, 0.4792], ["O", "4e", 0.25, 0.6222, 0.0978]], "relaxed_in": "BLYP", "starting_structure": "a measured one from the Crystallography Open Database", "before_relaxation": {"space_group": "Pmmn", "origin_choice": 2, "cell": {"a": 3.61, "b": 11.311, "c": 4.8}, "sites": [["Na", "2a", 0.25, 0.25, 0.1408], ["V", "4e", 0.25, 0.5979, 0.3922], ["O", "2b", 0.25, 0.75, 0.5195], ["O", "4e", 0.25, 0.073, 0.4877], ["O", "4e", 0.25, 0.6145, 0.058]]}}, "measured": ["Measured at 295 K: a = 3.610 Å, b = 11.311 Å and c = 4.800 Å (Meetsma et al., Acta Crystallographica C, 1998; COD 2007864). The relaxed volume is 10.3% larger. In the measured cell, the relaxed fractional coordinates put every atom within 0.21 Å of its measured place."], "notes_on_the_results": {"notes": ["Relaxed NaV₂O₅: space group Pmmn, 16 atoms in the primitive cell, 13.52 Å³ per atom, 3.15 g/cm³", "Neighbours: Na has 8 O (2 at 2.52, 4 at 2.60 and 2 at 2.76 Å). V has 5 O (1 at 1.63 and 4 at 1.84 to 2.03 Å) [VO₅ square pyramid]. O1 has 2 V at 1.84 Å (136° apart) and 2 Na at 2.52 Å. O2 has 3 V (2 at 1.93 and 1 at 2.03 Å) and 1 Na at 2.76 Å. O3 has 1 V at 1.63 Å and 2 Na at 2.60 Å. The shortest V–V distance is 3.10 Å, Na–V 3.48 Å and Na–Na 3.62 Å.", "Formation energy: −2.511 eV per atom, from bcc Na (space group Im-3m), bcc V (space group Im-3m) and O₂ molecules.", "Magnetism: antiferromagnetic, with no net moment. Spins are opposed in half of the V–V pairs at 3.10 Å and in none at 3.42 Å. The spins form (101) layers 0.9 to 2.0 Å apart, two up and two down. The moments within atomic spheres, whose radii are about 0.4 of each atom's shortest bond and so grow with it, are V ±0.32, O1 ±0.05, O3 ±0.03 μB.", "This is the lowest state found from 20 collinear starts. On the structure relaxed from parallel spins, rougher runs with fewer k-points give the states these energies in meV per V, by the share of V–V pairs that are opposed: this order (half at 3.11 Å, all at 3.62 Å, half at 5.18 Å and all at 5.21 Å), −15.9; half at 3.11 Å, all at 3.62 Å, half at 5.18 Å and none at 5.21 Å, −15.9; parallel, 0; none at 3.11 Å, none at 3.62 Å, all at 5.18 Å and all at 5.21 Å, 0.0; all at 3.11 Å, none at 3.62 Å, all at 5.18 Å and none at 5.21 Å, +4.4. With each relaxed and with the full k-points, this state lies 17.4 meV per V below parallel spins. The list leaves out further states, from +4.5 up.", "Band gap (BLYP): 0.69 eV, indirect. The least direct gap is 0.74 eV. That is in the zone of the magnetic cell, which is twice as large as the crystal's primitive cell and folds its bands."]}, "run_times": {"this_calculation": ["BLYP single point, 20 runs: from 5 s (16 atoms, 64 k-points, light settings) to 98 s (16 atoms, 64 k-points, spin-polarised, light settings) on 4 vCPUs (AMD EPYC), summing to 9.3 min.", "BLYP single point, 9 runs (spin-polarised): from 8 s (32 atoms, 32 k-points, light settings) to 90 s (32 atoms, 48 k-points, light settings) on 16 vCPUs, summing to 5.0 min.", "BLYP relaxation, 2 runs (spin-polarised): 55 s (16 atoms, 100 k-points, 10 steps) and 1.9 min (32 atoms, 48 k-points, 5 steps) on 16 vCPUs (AMD EPYC).", "BLYP single point with band energies, 2 runs (32 atoms, 108 k-points, spin-polarised): 41 s (bands at 58 k-points) and 52 s (bands at 122 k-points) on 16 vCPUs.", "Together these used 3.1 vCPU-hours."]}}